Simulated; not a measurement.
{"formula": "SrAu10Bi", "space_group": "Pmmm", "property": "Mössbauer parameters", "of": {"nucleus": "197Au"}, "method": {"name": "r²SCAN", "program": "dft", "known_error": "Those of linear gold(I) were 11 to 38% too small, and those of square-planar gold(III) up to 1.9 mm/s off, most of all where the measured one is near zero."}, "notes": ["Spin–orbit coupling is left out, which can move the gradients at and beside Au and Bi. In our tests it moved some heavy elements' by next to nothing, and Bi's in Bi₂Se₃ by over half.", "Where the asymmetry is near 1, the signs and Vzz's axis say little."], "values": {"sites": {"Au1": {"isomer_shift_mm_per_s": null, "quadrupole_splitting_mm_per_s": 2.05, "Vzz_1e21_V_per_m2": 17.0, "asymmetry": 0.95, "Vzz_axis": "along b"}, "Au2": {"isomer_shift_mm_per_s": null, "quadrupole_splitting_mm_per_s": -3.13, "Vzz_1e21_V_per_m2": -26.0, "asymmetry": 0.93, "Vzz_axis": "along c"}, "Au3": {"isomer_shift_mm_per_s": null, "quadrupole_splitting_mm_per_s": -2.44, "Vzz_1e21_V_per_m2": -22.8, "asymmetry": 0.24, "Vzz_axis": "along a"}, "Au4": {"isomer_shift_mm_per_s": null, "quadrupole_splitting_mm_per_s": -2.59, "Vzz_1e21_V_per_m2": -24.3, "asymmetry": 0.18, "Vzz_axis": "along a"}, "Au5": {"isomer_shift_mm_per_s": null, "quadrupole_splitting_mm_per_s": 2.6, "Vzz_1e21_V_per_m2": 21.4, "asymmetry": 0.97}}}, "structure": {"cell": {"a": 4.593, "b": 5.645, "c": 9.743}, "sites": [["Sr", "1a", 0, 0, 0], ["Au", "1d", 0.5, 0, 0.5], ["Au", "1f", 0.5, 0.5, 0], ["Au", "2q", 0, 0, 0.3388], ["Au", "2r", 0, 0.5, 0.1746], ["Au", "4v", 0.5, 0.2467, 0.2464], ["Bi", "1g", 0, 0.5, 0.5]], "relaxed_in": "r²SCAN", "starting_structure": "a calculated one from the Alexandria database"}, "ground_state": {"method": "r²SCAN", "program": "dft", "energy_above_hull_meV_per_atom": 30, "magnetic_order": "none"}, "notes_on_the_results": {"notes": ["The parameters are for atoms at rest. Velocities are for the γ ray of 77.3 keV. The splitting has the sign of eQVzz, for the ground level's tabulated quadrupole moment Q of +547 mb (Stone, IAEA, INDC(NDS)-0833, 2021). A site's number counts its element's sites in the structure's order.", "At Au1 the isomer shift comes out as +0.11 mm/s.", "At Au2 the isomer shift comes out as +0.98 mm/s.", "At Au3 the isomer shift comes out as +0.77 mm/s.", "At Au4 the isomer shift comes out as +1.33 mm/s.", "At Au5 the isomer shift comes out as +0.70 mm/s.", "At Au5 the asymmetry is so near 1 that the quadrupole splitting and Vzz have no sign.", "By Löwdin's projections in the DFT code, Au2's d orbitals hold 9.74 electrons, and dxy + dx²−y² − (dxz + dyz)/2 − dz² is +0.03, with z along the axis of Vzz; Au3's d orbitals hold 9.75 electrons, and dxy + dx²−y² − (dxz + dyz)/2 − dz² is +0.02, with z along the axis of Vzz; Au4's d orbitals hold 9.74 electrons, and dxy + dx²−y² − (dxz + dyz)/2 − dz² is +0.02, with z along the axis of Vzz. These counts move charge from anions to cations, so they compare only between sites with like neighbours, and to about 0.03 electron. A positive imbalance makes Vzz more positive, but uneven p orbitals, which aren't counted, often outweigh it.", "The isomer shift is against a source in Pt, from the density at the nucleus by a straight line that is fitted to the measured shifts of 12 sites. It misses those by nearly a fifth of their range, so the shift isn't given as a value.", "The remaining notes are on the crystal's structure and ground state.", "Spin–orbit coupling takes the ground state's density of states at the Fermi level from 0.32 to 0.42 per eV per atom."]}, "run_times": {"this_property": ["r²SCAN single point with electric field gradients (12 atoms, 770 k-points): 6.0 min on 4 vCPUs (Intel Xeon).", "r²SCAN single point with electric field gradients on a coarser k-mesh as a check (12 atoms, 360 k-points): 2.6 min on 4 vCPUs (Intel Xeon).", "r²SCAN single point (12 atoms, 360 k-points): 19 s on 16 vCPUs (AMD EPYC).", "Together these used 39 vCPU-minutes."]}}